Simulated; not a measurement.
{"formula": "Ca2Pt2Au", "space_group": "Immm", "property": "optical response and colour of a metal", "method": {"name": "r²SCAN", "program": "dft", "known_error": "In our tests on 21 metals, its reflectance near 633 nm missed the measured one by 4 percentage points in the median, but by 19 to 28 in copper, TiN and AuAl₂, and in an earlier test by 38 in VN."}, "notes": ["The spectrum is that of independent particles, without local fields or spin–orbit coupling. The free electrons' damping isn't calculated, but taken as 0.1 eV. The transitions between bands are smeared by 0.1 eV, and their lifetimes, which would smooth peaks and dips, are left out.", "A reflectance is a flat surface's at normal incidence, and the colour is that of its mirror reflection in daylight. They and ε are means over polarisations. The film is free-standing and has that mean ε, and the sunlight is AM1.5G. The sphere is far smaller than the wavelength, and a value for a range is a mean over photon energy. The dip is the lowest clear local minimum from 390 to 750 nm, and its place is only rough.", "r²SCAN puts the filled d bands of Au too high, so any transitions from them begin too low, in a true metal by some tenths of an eV.", "The lowest plasmon is taken as the first energy at which ε₁ rises through zero with an ε₂ under 2, or under 5 if that zero is sharp. The strongest peak of energy loss can lie far higher. Over 8 eV ε₁ often grazes zero, so the plasmon can be many eV wide, and another zero could have counted. Its energy hasn't been tested against measurement."], "values": {"unscreened_plasma_energy_of_free_electrons_eV": 4.32, "least_unscreened_plasma_energy_over_polarisations_eV": 3.6, "polarisation_of_plasmon_and_onset": "along b", "lowest_plasmon_eV": 10.27, "interband_onset_eV": null, "reflectance_percent": {"450 nm": 38, "550 nm": 45, "633 nm": 49, "650 nm": 49}, "permittivity_at_633_nm": {"ε1": -3.3, "ε2": 12}, "dip_in_reflectance": {"wavelength_nm": 460, "reflectance_percent": 38}, "interband_ε2": {"0.5 eV": 21, "0.75 eV": 22, "1 eV": 29, "1.25 eV": 21, "1.5 eV": 19, "2 eV": 11, "3 eV": 9.2, "5 eV": 6.6}, "plasmonic_quality_−ε1/ε2_at_633_nm": 0.28, "colour_CIELAB": {"L*": 73, "a*": 2, "b*": 7, "C*": 8}, "sunlight_absorbed_by_an_opaque_piece_percent": 48, "daylight_through_a_10_nm_film_percent": 42, "width_of_hyperbolic_range_eV": 0.0, "absorption_of_a_small_sphere_in_water_um2_per_um3": {"400 to 700 nm": 18, "700 to 1350 nm": 8.5}, "mean_interband_ε2_from_800_to_2500_nm": 23}, "structure": {"cell": {"a": 4.523, "b": 5.645, "c": 8.393}, "sites": [["Ca", "4i", 0, 0, 0.3001], ["Pt", "4g", 0, 0.2692, 0], ["Au", "2b", 0, 0.5, 0.5]], "relaxed_in": "r²SCAN", "starting_structure": "a guess, made by putting other elements into a structure that a learned potential had relaxed, and scaling its cell"}, "ground_state": {"method": "r²SCAN", "program": "dft", "energy_above_hull_meV_per_atom": 10, "magnetic_order": "none"}, "notes_on_the_results": {"notes": ["The free electrons' plasma energy is 4.32 eV (4.2 along a, 5.1 along b and 3.6 along c). The plasmon is given for light polarised along b, where the crystal conducts best. That polarisation's ε₁ first rises through zero at 0.83 eV, but with an ε₂ of 27 that is too damped to count as a plasmon. The lowest zero that is sharp, or has little loss, is the plasmon at 10.27 eV.", "Up to 8 eV, the mean ε₂ of the transitions between bands has a local peak of 29 at 1.0 eV. For light polarised along b, the ε₂ of the transitions between bands is already over 1 at 0.3 eV, the lowest energy that is looked at, so no onset is given. A clear window, in which it stays under 1 just above the plasmon, is looked for only where the plasmon lies under 5 eV.", "At 633 nm, by axis, ε is −9.6 + 14i along a, −5.7 + 18i along b and 5.4 + 4.1i along c. Depending on the polarisation, it reflects 65% along a, 59% along b and 22% along c, a contrast of 43 points.", "Between 0.5 and 5 eV, a small sphere of it in water absorbs with its most prominent peak at 1.24 eV, where its cross-section for each volume is 12 μm² per μm³ and ε is −1.9 + 4.0i for the polarisation that absorbs most. By 5 eV that cross-section has risen further, to 79. The sphere's plasmon needs ε₁ near −3.5 and a small ε₂.", "From 1.35 eV to 5.30 eV, ε₁ is negative for one polarisation and positive for another, and that is the widest of several such stretches. But to count as hyperbolic it has to be larger in size than ε₂ in both, and no such range is 0.05 eV wide. Within that stretch it comes nearest at 2.00 eV, where ε is −9.1 + 13i along a, −5.6 + 17i along b and 5.5 + 4.1i along c."]}, "run_times": {"this_property": ["r²SCAN single point with independent-particle optics (5 atoms, 576 k-points, 288-point k-mesh for the optics, 90 bands, k·p interpolation between the k-points): 49 s on 4 vCPUs (AMD EPYC)."]}}